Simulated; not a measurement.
{"formula": "Fr2CoCl5", "space_group": "I4mm", "property": "orbital make-up of the electronic states", "method": {"name": "r²SCAN+U+rVV10 (U = 2.3 eV on Co), with Löwdin's projections of the states", "program": "our DFT code", "known_error": "In our tests on eleven compounds of Cr to Ni, VASP's U, which acts on other orbitals than our DFT code's, gave the d states 1 to 9 points more of the valence edge, in one made the lowest empty state another band's, and moved the d states' centre up by up to 0.4 eV and the anion's p down by up to 0.6 in the five where those were compared, while another choice of orbitals often changes a share by 10 to 60% of itself."}, "notes": ["Our DFT code projects the states on free atoms' orbitals, made orthogonal by Löwdin's method, and our own script averages over energy, so counts and shares are approximate.", "A shell's centre is the mean energy of the middle 80% of its filled states, over all its element's atoms, and its marks are the means around their 10% and 90% points. Its count includes its share of the bonds, so a formally empty shell has one too.", "Energies are from the valence-band top, and states are counted down to −12 eV, or −17 for Cl 3p. A shell may have gaps between its marks, so its centre is a mean and needn't be a level. Weight in a distant band can pull a mark far out, and the centre too.", "The U lowers the filled states of the shell that it acts on and raises the empty ones, so these figures depend on its size.", "The shares of the highest filled and the lowest empty state are means over any states that are degenerate with them. Those within 0.3 eV can differ, since a flatter band nearby can outweigh that state.", "The rest of the states lies in shells that aren't named, such as most elements' outer s, or in no orbital, as between the atoms. Most metals' empty p shells aren't projected on, so their neighbours' counts and shares take in part of that weight.", "The values leave out spin–orbit coupling.", "The remaining notes are on the crystal's structure and ground state.", "Nearly all the compounds of Fr from which the hull is built are copies of like elements' compounds, so a missing competing phase is likelier than usual.", "In our tests on five chlorides and bromides, the gap in r²SCAN with a U was up to 1.5 eV too narrow.", "r²SCAN+U+rVV10 can choose the wrong magnetic order, or give one to a crystal that really has none."], "caution": "The crystal's structure or ground state is in some doubt; see the notes after the results.", "values": {"filled_shells": {"Co 3d": {"electrons_per_atom": 7.2, "centre_eV": -3.34, "lower_mark_eV": -4.8, "upper_mark_eV": -0.7}, "Cl 3p": {"electrons_per_atom": 5.6, "centre_eV": -1.56, "lower_mark_eV": -3.7, "upper_mark_eV": -0.4}}, "shares_within_0.3_eV_of_the_valence_band_top_percent": {"Cl 3p": 85, "Co 3d": 13, "the rest": 2}, "shares_within_0.3_eV_of_the_conduction_band_bottom_percent": {"Cl 3p": 71, "Co 3d": 28, "the rest": 2}, "shares_of_the_highest_filled_state_percent": {"Cl 3p": 86, "Co 3d": 12, "the rest": 2}, "shares_of_the_lowest_empty_state_percent": {"Cl 3p": 70, "Co 3d": 28, "the rest": 2}, "other_spins_edge_below_the_valence_band_top_eV": 0.12, "other_spins_edge_above_the_conduction_band_bottom_eV": 1.86, "top_and_bottom_have_opposite_spins": false}, "structure": {"cell": {"a": 7.29, "c": 10.103}, "sites": [["Fr", "4b", 0, 0.5, 0], ["Co", "2a", 0, 0, 0.2164], ["Cl", "2a", 0, 0, 0.9851], ["Cl", "8c", 0.2161, 0.2161, 0.2524]], "relaxed_in": "r²SCAN+U+rVV10 (U = 2.3 eV on Co)", "starting_structure": "a guess, made by putting other elements into another crystal's structure, with its cell estimated from like compounds, by learned potentials and a fit to DFT's volumes"}, "ground_state": {"method": "r²SCAN+U+rVV10", "program": "our DFT code", "energy_above_hull_meV_per_atom": 72, "magnetic_order": "ferromagnetic"}, "notes_on_the_results": {"notes": ["The remaining notes are on the crystal's structure and ground state.", "The electrons with a U may settle in several states, and this is the lowest that a search found in this cell."]}, "run_times": {"this_property": ["Our DFT code, r²SCAN+U+rVV10 single point with density of states (8 atoms, 6×6×6 k-mesh, 11×11×11 k-mesh for the density of states, spin-polarised): 6.8 min on 16 vCPUs (Intel Xeon)."]}}